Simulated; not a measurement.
{"formula": "Ag3NiBr2F6", "space_group": "C2/m", "property": "band gap", "method": {"name": "HSE06, without phonons or spin–orbit coupling", "program": "dft", "known_error": "In our tests on 44 magnetic insulators of 3d metals, HSE06 missed the measured gap, mostly an edge of absorption, by 0.7 eV on average, and was usually too wide."}, "notes": ["Whether the gap is direct is judged in the zone of the magnetic cell, which is twice as large as the crystal's primitive cell and folds its bands.", "HSE06 can hold up moments and open a false gap in a compound that is really a metal, as many with one d electron or a mixed valence are.", "The remaining notes are on the crystal's structure and ground state.", "r²SCAN+U can choose the wrong magnetic order, or give one to a crystal that really has none."], "caution": "The crystal's structure or ground state is in some doubt; see the notes after the results.", "structure": {"cell": {"a": 11.904, "b": 6.303, "c": 5.314, "beta": 96.06}, "sites": [["Ag", "2a", 0, 0, 0], ["Ag", "4f", 0.25, 0.25, 0.5], ["Ni", "2d", 0, 0.5, 0.5], ["Br", "4i", 0.1975, 0, 0.851], ["F", "4i", 0.3799, 0, 0.2704], ["F", "8j", 0.0764, 0.2755, 0.3255]], "relaxed_in": "r²SCAN+U (U = 2.4 eV on Ni)", "starting_structure": "a calculated one from the Alexandria database"}, "values": {"band_gap_eV": 0.7, "gap_type": "indirect", "least_direct_gap_eV": 0.88, "sizes_of_the_largest_moments_within_atomic_spheres_μB": {"Ni": 0.91, "Ag": 0.42, "Br": 0.23}}, "ground_state": {"method": "r²SCAN+U", "program": "dft", "energy_above_hull_meV_per_atom": 113, "band_gap_eV": 0.0, "magnetic_order": "antiferromagnetic"}, "notes_on_the_results": {"notes": ["The structure was relaxed as a metal's, since r²SCAN+U leaves it no gap.", "The remaining notes are on the crystal's structure and ground state.", "The crystal comes out as a metal with its U, which suits insulators: a U favours moments, and an order of charges or orbitals that would open a gap can be missed."]}, "run_times": {"this_property": ["HSE06 single point with band energies, 4 runs (24 atoms, 50 k-points, spin-polarised): from 1.8 min to 2.9 min (both of those: bands at 6 k-points) on 32 vCPUs (Intel Xeon), summing to 9.3 min.", "PBEsol+U single point, 2 runs (24 atoms, 9 k-points, spin-polarised): 27 to 33 s each on 4 vCPUs (Intel Xeon).", "PBEsol+U search for the lowest filling of the orbitals (24 atoms, 9 k-points, spin-polarised, light settings): 2.5 min on 4 vCPUs (Intel Xeon).", "Together these used 5.2 vCPU-hours."]}}